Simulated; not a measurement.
{"formula": "Cs3LiPu2Se6", "space_group": "C2/m", "property": "band gap", "method": {"name": "HSE06, without phonons or spin–orbit coupling", "program": "dft", "known_error": "We have no test on such magnets, and in our tests on four magnetic dioxides of actinides HSE06 missed the measured gap by 0.3 eV on average."}, "notes": ["The least direct gap is taken within one spin.", "Spin–orbit coupling, which is left out, splits a partly filled f shell, and may change this gap markedly.", "Coordinates of k are in the reciprocal axes of the conventional cell.", "The remaining notes are on the crystal's structure and ground state.", "A partly filled 5f shell has several states in r²SCAN, and a calculation can end in one that is up to 0.1 eV per atom above the lowest, with another gap and another ranking of the magnetic orders.", "r²SCAN puts the filled 5f levels of plutonium too high and the empty ones too low, so the real gap may be much wider than r²SCAN's.", "r²SCAN+rVV10 can choose the wrong magnetic order, or give one to a crystal that really has none."], "caution": "The crystal's structure or ground state is in some doubt; see the notes after the results.", "structure": {"cell": {"a": 7.415, "b": 12.866, "c": 8.462, "beta": 106.75}, "sites": [["Cs", "2a", 0, 0, 0], ["Cs", "4g", 0, 0.3425, 0], ["Li", "2d", 0, 0.5, 0.5], ["Pu", "4h", 0, 0.1674, 0.5], ["Se", "4i", 0.2163, 0, 0.6747], ["Se", "8j", 0.2334, 0.3268, 0.6826]], "relaxed_in": "r²SCAN+rVV10", "starting_structure": "a calculated one from the Alexandria database"}, "values": {"band_gap_eV": 1.2, "gap_type": "indirect", "valence_top_at": "zone-boundary point k = (0.5, 0.5, 0)", "conduction_bottom_at": "Γ", "least_direct_gap_eV": 1.28, "least_direct_gap_at": "zone-boundary point k = (0, 0, 0.5)", "band_gap_with_spin_orbit_eV": null}, "ground_state": {"method": "r²SCAN+rVV10", "program": "dft", "energy_above_hull_meV_per_atom": 61, "band_gap_eV": 0.38, "band_gap_with_spin_orbit_eV": 0.36, "magnetic_order": "ferromagnetic", "kind_of_order_is_decided_in_this_method": false}, "notes_on_the_results": {"notes": ["Both edges belong to the majority spin.", "HSE06 with spin–orbit coupling isn't set up here for magnets. The change that the coupling makes in r²SCAN+rVV10 would leave a gap of 1.18 eV, but what it does to this partly filled shell there needn't hold in HSE06.", "The remaining notes are on the crystal's structure and ground state.", "The ground state's moments on plutonium are the spins alone, without the orbital moments that spin–orbit coupling brings. The real moments on plutonium, and their order, may be quite different, or they may vanish.", "The magnetic order is undecided, since the states that were compared may fill their orbitals differently."]}, "run_times": {"this_property": ["HSE06 single point with band energies, 2 runs (12 atoms, 3×3×3 k-mesh, bands at 6 k-points, spin-polarised): 9.2 to 18 min each on 16 vCPUs (Intel Xeon).", "PBEsol+U single point, 2 runs (12 atoms, 8 k-points, spin-polarised): 21 s to 3.3 min each on 4 vCPUs (Intel Xeon).", "PBEsol+U search for the lowest filling of the orbitals (12 atoms, 8 k-points, spin-polarised, light settings): 4.2 min on 4 vCPUs (Intel Xeon).", "Together these used 7.8 vCPU-hours."]}}